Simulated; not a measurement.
{"formula": "HgSnSe", "space_group": "P3m1", "property": "surface energy and work function", "of": {"face": "(0 1 -1 2)", "terminations": ["Hg, with Se at 0.92 Å beneath it as cut", "Sn, with Se at 0.44 Å beneath it as cut"]}, "method": {"name": "r²SCAN+rVV10 on a slab", "program": "dft", "known_error": "In our r²SCAN tests, work functions were 0.2 eV too low on average and up to 0.7 (37 faces of 16 crystals), and five elements' mean surface energies within 21% of measurement; compounds' are untested."}, "notes": ["The surface stress is rough: in our test on one face of a metal, it went from 0.8 to 1.9 N/m with the mesh and the thickness.", "The cut breaks 10.4 Hg–Sn (3.08 Å), 2.6 Hg–Se (3.17 Å) and 2.6 Sn–Se (2.83 Å) bonds per nm², for the two new faces together.", "The slab's two sides differ, so its energy and stress are their means, and any pair of numbers is in the order of the terminations.", "The slab is bare and stoichiometric. A learned potential (PET-OMat) chose its cut and starting positions, from which r²SCAN+rVV10 relaxed it, with its middle held. A reconstruction may have been missed, and no other thickness was tried.", "The values leave out spin–orbit coupling."], "caution": "Some of these results are doubtful; see the notes after them.", "structure": {"cell": {"a": 4.23, "c": 5.324}, "sites": [["Hg", "1a", 0, 0, 0], ["Sn", "1b", "1/3", "2/3", 0.3514], ["Se", "1c", "2/3", "1/3", 0.6195]], "relaxed_in": "r²SCAN+rVV10", "starting_structure": "a calculated one from the Alexandria database", "slab": {"atoms": 21, "thickness_A": 15.1, "surface_cell": {"a": 4.23, "b": 9.06, "gamma": 90.0}}}, "values": {"mean_surface_energy_J_per_m2": 0.36, "work_function_eV": [4.42, 3.88], "mean_tensile_surface_stress_averaged_over_directions_N_per_m": 0.4, "outer_atoms_move_out_from_slab_middle_A": [{"Hg": 0.17}, {"Sn": -0.05}]}, "ground_state": {"method": "r²SCAN+rVV10", "program": "dft", "energy_above_hull_meV_per_atom": 82, "magnetic_order": "none"}, "notes_on_the_results": {"notes": ["Relaxing moves Hg atoms by up to 1.7 Å, so the values are of a face that has rearranged, and may no longer end as it was cut.", "The slab has a gap of 0.20 eV, at whose middle the Fermi level is taken.", "The atoms of so soft a crystal can stay where the learned potential left them, with forces under the limit, so the outer atoms' moves are unsure.", "Another cut of this face gives 0.35 J/m², as the mean of its two sides.", "The remaining notes are on the crystal's structure and ground state.", "Another structure of this formula, one from Alexandria in space group Cmme, lies 39 meV per atom below the crystal.", "The ground state's bands, in r²SCAN+rVV10, touch or overlap only slightly, and that functional can close a real gap.", "Spin–orbit coupling takes the ground state's density of states at the Fermi level from 0.13 to 0.15 per eV per atom."]}, "run_times": {"this_property": ["The learned potential PET-OMat, first guess at the structure, which DFT may not use (3 atoms): 7 s on 4 vCPUs (AMD EPYC).", "The learned potential PET-OMat, screening and relaxations of candidate slabs, 3 runs (at most 112 atoms): from 38 s (1 face) to 3.4 min (13 faces) on 16 vCPUs, summing to 4.8 min.", "r²SCAN+rVV10 relaxation in a fixed cell, 6 runs (cell with vacuum): from 18 s (9 atoms, 81 k-points, 5 steps) to 2.5 min (21 atoms, 36 k-points, 10 steps) on 16 vCPUs, summing to 7.2 min.", "r²SCAN+rVV10 single point, 7 runs: from 33 s (12 atoms, 143 k-points, cell with vacuum) to 1.8 min (24 atoms, 77 k-points, cell with vacuum) on 16 vCPUs (Intel Xeon), summing to 7.8 min.", "r²SCAN+rVV10 single point, 4 runs: from 20 s (9 atoms, 169 k-points, cell with vacuum) to 2.1 min (3 atoms, 2,418 k-points) on 4 vCPUs (Intel Xeon), summing to 4.4 min.", "r²SCAN+rVV10 single point with band energies, 3 runs (cell with vacuum): from 73 s (21 atoms, 78 k-points, bands at 21 k-points) to 3.5 min (24 atoms, 77 k-points, bands at 22 k-points) on 16 vCPUs, summing to 7.1 min.", "Together these used 7.5 vCPU-hours.", "These runs were for 6 cuts of its faces together."]}}